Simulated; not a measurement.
{"formula": "NaCaSiO3(OH)", "space_group": "P2_1", "property": "point defect", "of": {"defect": "Ca vacancy"}, "method": {"name": "HSE06 supercell at one k-point, with the atoms held where r²SCAN left them after a search in PBEsol, and corrected for its size", "program": "VASP 6.6.1, with our DFT code for the band gap and the permittivities, and pydefect 0.10.1 for the correction", "known_error": "This sort of defect wasn't checked systematically, but donors' levels deeper than 0.1 eV were 0.3 eV from measured ones on average, and anion vacancies' 0.5 eV; it binds localised holes less deeply than our study in r²SCAN, by up to 2 eV in the widest gaps."}, "notes": ["Charges from +4 to −2 were calculated, in a supercell of 96 atoms whose images lie 9.8 Å apart. There, at one mean-value k-point, away from Γ, VASP relaxed 54 defect structures with PBEsol, and then, with r²SCAN, the best at each charge that the defect held. A relaxation stops, often at its first step in the second functional, once it is predicted to gain under 4 meV more in the first or 8 meV in the second, and that gain is counted. One that runs out of steps may have up to 50 meV left. The size correction (after Kumagai and Oba) uses a static permittivity of 6.8 to 12.1 by axis.", "Only the nearest neighbours are listed, so longer bonds may be left out.", "The remaining notes are on the crystal's structure and ground state.", "The gap in r²SCAN is typically 20 to 30% too narrow, by our tests."], "caution": "Some of these results are doubtful; see the notes after them.", "structure": {"cell": {"a": 5.4, "b": 7.033, "c": 5.453, "beta": 116.46}, "sites": [["Na", "2a", 0.1376, 0, 0.2572], ["Ca", "2a", 0.504, 0.2516, -0.007], ["H", "2a", 0.4603, 0.268, 0.4639], ["Si", "2a", 0.1566, 0.5116, 0.3737], ["O", "2a", 0.1755, 0.0024, 0.802], ["O", "2a", 0.2651, 0.5047, 0.7032], ["O", "2a", 0.2885, 0.6928, 0.2884], ["O", "2a", 0.2888, 0.315, 0.2948]], "relaxed_in": "r²SCAN", "starting_structure": "a measured one from the Crystallography Open Database"}, "values": {"host_band_gap_eV": 6.29, "stable_charges": null, "transition_levels": [{"charges": "+1/0", "above_valence_band_eV": null, "below_conduction_band_eV": null}, {"charges": "0/-2", "above_valence_band_eV": null, "below_conduction_band_eV": null}]}, "ground_state": {"method": "r²SCAN", "program": "our DFT code", "energy_above_hull_meV_per_atom": 0, "magnetic_order": "none"}, "notes_on_the_results": {"notes": ["VASP then ran HSE06 on four of the defect's structures and on the perfect cell, with the atoms held. Those are the states that were stable in r²SCAN or might become so, and the hybrid hasn't tested any other charge. The valence-band top is the perfect cell's highest level, moved by r²SCAN's step from its k-point to the true top, and the gap of 6.3 eV is HSE06's by our DFT code.", "The study in r²SCAN has these doubts. The closed shell at a charge of 0 came out unstable beside a stable open one, from whose structure it wasn't started. So a lower form or spin of it may have been missed, and its energy and levels aren't settled. With the Fermi level at the conduction-band bottom, Na on Ca's site and a distant vacancy of Na together cost 1.5 eV less, so there this vacancy may turn into such a pair. By this method a hole also traps itself in the perfect crystal, by 1.17 eV, so no more than the rest of its depth binds it to the defect. The hybrid ran only on its structures, so a level beside a charge of 0 isn't settled here either.", "As the Fermi level rises through the gap, the defect's charge seems to go from +1 to 0, then −2. (+1/0) isn't settled, and came out 1.50 eV above the valence-band top and 4.79 eV below the conduction-band bottom. (0/−2) isn't settled, and came out 1.69 eV above the valence-band top and 4.60 eV below the conduction-band bottom. It takes more than one electron at once, but there the charge −1 lies 0.03 eV higher, so near that a negative U isn't shown.", "Counting from the valence-band top, the study from r²SCAN's energies, in the same gap, has (+1/−1) unsettled at 1.02 eV; (−1/−2) at 2.72 eV. That study's energy at a charge of −1 isn't plain r²SCAN's, whose self-interaction tends to spread a carrier. The trapped hole's energy is taken from its orbital, as calculated in the same structure without that carrier. Not all of that study's levels are settled.", "At a charge of −2, its 6 nearest O (at first 2.31 to 2.44 Å away) move about 0.2 Å outwards, and its 2 nearest H (at first 2.68 to 2.79 Å away) move about 0.2 Å inwards. At a charge of 0, one H atom nearby moves 2.3 Å, into the empty site, and then has 1 O at 1.05 Å, and two O have formed a bond of 1.48 Å. At a charge of +1, with one unpaired electron and 87% of the atoms' spin on two O, one H atom nearby moves 2.7 Å, into the empty site, and then has 1 O at 0.98 Å, and two O have formed a bond of 1.37 Å.", "At a charge of +1, HSE06 leaves a force of 1.5 eV/Å, net of any in the perfect cell, on an atom, so that state might gain up to some tenths of an eV by relaxing. With self-interaction taken out, the study in r²SCAN traps a hole 2.72 eV from the valence-band top, at a charge of −1. Methods can differ by half an eV or more on such a carrier, even on one structure.", "At a charge of +2 at least one starting structure didn't settle, or rearranged the whole cell, and is left out. At a charge of 0 or above, the vacancy's holes can bond the anions around it in many ways. So further starting structures brought those anions together, or moved one towards the empty site. The most promising new structures, if any, were also relaxed in r²SCAN, and count where it finds them clearly lower. A still lower one isn't ruled out.", "HSE06 often makes so wide a gap too narrow, by a few tenths of an eV or, in the widest, by over 2 eV, so levels may lie further from one edge or both than is given, and one just inside the true gap may be missed."]}, "run_times": {"this_property": ["Our DFT code, r²SCAN single point (16 atoms, 48 k-points): 11 s on 4 vCPUs (Intel Xeon Platinum 8488C).", "Our DFT code, HSE06 single point with band energies (16 atoms, 32 k-points, bands at 1 k-point): 38 s on 16 vCPUs (AMD EPYC).", "Our DFT code, r²SCAN single point with band energies (16 atoms, 96 k-points, bands at 4 k-points): 22 s on 4 vCPUs (AMD EPYC).", "Our DFT code, r²SCAN DFPT Γ-point phonons, permittivity and Born charges with their ground state (16 atoms, 48 k-points, further k-points of its own for the field's response): 29 s on 16 vCPUs (AMD EPYC).", "pydefect, finite-size charge corrections, 56 runs: 2 to 6 s each on 4 vCPUs, summing to 2.4 min.", "Its runs, timed or not, include those on the perfect crystal, and the semilocal search for the defect's structures."]}}